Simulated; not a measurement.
{"formula": "K2NaVCl6", "space_group": "Fm-3m", "property": "magnetic ground state among collinear orders", "method": {"name": "r²SCAN+U+rVV10 (U = 1 eV on V)", "program": "dft", "known_error": "On oxides and halides with a U in our tests, it told rightly whether a magnet has a net moment or is an antiferromagnet in 158 of 184, missed measured ordered moments by 0.3 μB on average, and gave an order to 10 of 11 that really have none. Its competing phases and elements may have used any of our builds. Put on one zero, their energies agreed within 0.13 meV per atom in nine of ten, but about one magnetic run in fifty ended in another state."}, "notes": ["The moments are spins alone, and a site's is that within a sphere whose radius is about 0.4 of its atom's shortest bond.", "In our tests on five chlorides and bromides, the gap in r²SCAN with a U was up to 1.5 eV too narrow."], "caution": "Some of these results are doubtful; see the notes after them.", "values": {"magnetic_order": "antiferromagnetic", "kind_of_order_is_decided_in_this_method": false, "net_moment_μB_per_formula_unit": 0.0, "site_moments_μB": {"V": [1.74, -1.74]}, "list_of_orders": [{"order": "the ground state's order (spins opposed in half of the V–V pairs at 7.09 Å)", "energy_meV_per_magnetic_atom": -0.4}, {"order": "spins opposed in 2/3 of the V–V pairs at 7.09 Å", "energy_meV_per_magnetic_atom": -0.3}, {"order": "parallel spins", "energy_meV_per_magnetic_atom": 0}, {"order": "no moments", "energy_meV_per_magnetic_atom": 2004}]}, "structure": {"cell": {"a": 10.033}, "sites": [["K", "8c", 0.25, 0.25, 0.25], ["Na", "4a", 0, 0, 0], ["V", "4b", 0.5, 0.5, 0.5], ["Cl", "24e", 0.2632, 0, 0]], "relaxed_in": "r²SCAN+U+rVV10 (U = 1 eV on V)", "starting_structure": "a calculated one from the Alexandria database"}, "ground_state": {"method": "r²SCAN+U+rVV10", "program": "dft", "energy_above_hull_meV_per_atom": 16}, "notes_on_the_results": {"notes": ["By their coarse meshes of k-points, the list's energies can be several meV off.", "The magnetic order is undecided, since the lowest states are too close to rank with confidence. One of them has a net moment of 2.0 μB per formula unit, and the values are for another. Spins are opposed in half of the V–V pairs at 7.09 Å and in all at 10.03 Å. The spins form alternating (111) layers, 5.8 Å apart. With its spins parallel, the net moment is 2.00 μB per formula unit, which counts the spin outside the spheres too. The spins lie 7.1 Å or more apart and hardly couple, so they would be paramagnetic at all but the lowest temperatures.", "This is the lowest state found from four collinear starts. The list's distances and energies, per V, are from rougher runs with fewer k-points, on the structure relaxed from parallel spins. With the full k-points, and relaxed only where that promised a gain, this state lies 0.4 meV per V below parallel spins. Relaxing this order promised next to no gain, so its structure is the one to which the parallel start relaxed. The gap depends on the order: in r²SCAN+U+rVV10 and on the same k-points, another state, with a net moment of 2.0 μB per formula unit, has a gap that is 0.16 eV narrower. In the list, the state at +2004 is a metal.", "The electrons with a U may settle in several states, and this is the lowest that a search found in this cell. The orbitals with a U have less symmetry than the starting structure, and the atoms were free to follow. A run that starts from free atoms' orbitals, with high parallel spins, ends instead in a metal. That lies 45 meV per atom above the lowest state that a search of the orbitals finds, with both on a starting guess that a learned potential had relaxed and DFT hadn't."]}}